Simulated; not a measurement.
{"formula": "Er2Y5Pd2Te2", "space_group": "Imm2", "property": "magnetic ground state among collinear orders", "method": {"name": "r²SCAN", "program": "our DFT code", "known_error": "On metals with no moment on V to Ni or in an f shell in our tests, it told rightly whether a magnet has a net moment or is an antiferromagnet in 4 of 7, gave moments to 7 of 18 that have no magnetic order, and made weak magnets' moments several times too large."}, "notes": ["The moments are spins alone, and a site's is that within a sphere whose radius is about 0.4 of its atom's shortest bond.", "A label such as Y2 counts that element's sites, in the structure's order.", "No start had opposed spins.", "The polarisation is averaged over about 0.1 eV.", "Er is calculated as trivalent, with its 4f electrons held in the core, so their moment and levels are left out. Its PAW file is pslibrary's, regenerated with an added f projector that was set by agreement with VASP."], "caution": "Some of these results are doubtful; see the notes after them.", "structure": {"cell": {"a": 3.962, "b": 15.623, "c": 9.676}, "sites": [["Er", "4d", 0, 0.3152, 0], ["Y", "2a", 0, 0, 0.3804], ["Y", "4d", 0, 0.1276, 0.7929], ["Y", "4d", 0, 0.3565, 0.6446], ["Pd", "4d", 0, 0.2375, 0.3127], ["Te", "2a", 0, 0, 0.0421], ["Te", "2b", 0, 0.5, 0.1383]], "relaxed_in": "r²SCAN", "starting_structure": "a calculated one from the Open Quantum Materials Database"}, "values": {"magnetic_order_without_4f_moments": "ferromagnetic", "kind_of_order_is_decided_in_this_method": false, "net_moment_without_4f_moments_μB_per_formula_unit": 0.77, "magnetisation_without_4f_moments_T": 0.03, "site_moments_without_4f_moments_μB": {"Er": 0.04, "Y2": 0.06, "Y3": 0.03}, "spin_polarisation_at_fermi_level_percent_without_4f_moments": 12, "list_of_orders": [{"order": "parallel spins", "energy_meV_per_magnetic_atom": 0}, {"order": "no moments", "energy_meV_per_magnetic_atom": 3.6}]}, "ground_state": {"method": "r²SCAN", "program": "our DFT code", "energy_above_hull_meV_per_atom": 0}, "notes_on_the_results": {"notes": ["By their coarse meshes of k-points, the list's energies can be several meV off.", "The magnetic order is undecided, since the lowest states are too close to rank with confidence. One of them has no moments, and the values are for another. The pairs that Te bridges at over 140° are Y–Te–Y at 5.98 Å (143°). DFT often gives a metal weak moments, outside its 4f shells, that the real one lacks, so this one's may not be real.", "This is the lowest state found from two collinear starts. The list's distances and energies, per magnetic atom, are from rougher runs with fewer k-points, on the structure relaxed from parallel spins. With the two compared states relaxed and with the full k-points, the best other state lies 1.4 meV per magnetic atom higher. The atoms that count as magnetic here are all of the Er and 4/5 of the Y.", "It has no run with spin–orbit coupling, since our DFT code can't add it with our PAW files that hold 4f electrons in the core, and we didn't run VASP with it on such a magnet."]}}